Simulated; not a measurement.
{"formula": "V3Ni5", "space_group": "Cmmm", "property": "orbital make-up of the electronic states", "method": {"name": "r²SCAN, with Löwdin's projections of the states", "program": "our DFT code", "known_error": "In our tests on 61 crystals, our DFT code and VASP agreed within 0.05 eV on a centre and 1 point on a share nine times in ten, but another choice of orbitals often changes a share by 10 to 60% of itself, and typically moves a centre by 0.1 eV, or by 0.3 for an early metal's d and 0.7 for a metal's p."}, "notes": ["Our DFT code projects the states on free atoms' orbitals, made orthogonal by Löwdin's method, and our own script averages over energy, so counts and shares are approximate.", "A shell's centre is the mean energy of the middle 80% of its filled states, over all its element's atoms, and its marks are the means around their 10% and 90% points. Its count includes its share of the bonds, so a formally empty shell has one too.", "Energies are from the Fermi level, and states are counted down to −12 eV, or −17 for V 3d. A shell may have gaps between its marks, so its centre is a mean and needn't be a level. Weight in a distant band can pull a mark far out, and the centre too.", "Densities of states are of both spins, and are converged to about 5%, except beside narrow peaks and in dips. Those at the Fermi level are averaged over about 0.1 eV, so beside a steep edge they take in its tail.", "The rest of the states lies in shells that aren't named, such as most elements' outer s, or in no orbital, as between the atoms. Most metals' empty p shells aren't projected on, so their neighbours' counts and shares take in part of that weight.", "The remaining notes are on the crystal's structure and ground state.", "r²SCAN can give a metal moments that are too large, or that the real one lacks, and can choose the wrong order."], "structure": {"cell": {"a": 7.218, "b": 7.266, "c": 3.46}, "sites": [["V", "2a", 0, 0, 0], ["V", "4h", 0.2553, 0, 0.5], ["Ni", "2b", 0.5, 0, 0], ["Ni", "4e", 0.25, 0.25, 0], ["Ni", "4j", 0, 0.2525, 0.5]], "relaxed_in": "r²SCAN", "starting_structure": "a calculated one from the Alexandria database"}, "values": {"filled_shells": {"V 3d": {"electrons_per_atom": 4.0, "centre_eV": -2.18, "lower_mark_eV": -4.4, "upper_mark_eV": -0.4}, "Ni 3d": {"electrons_per_atom": 8.8, "centre_eV": -2.42, "lower_mark_eV": -4.0, "upper_mark_eV": -0.9}}, "states_at_the_fermi_level_per_eV_per_atom": 0.78, "mean_states_per_eV_per_atom_in_ranges_from_the_fermi_level": {"−1.5 to 0 eV": 1.29, "−0.3 to 0 eV": 0.98, "0 to 0.3 eV": 0.68, "0 to 1.5 eV": 1.05}, "shares_at_the_fermi_level_percent": {"Ni 3d": 46, "V 3d": 43, "the rest": 11}, "states_at_the_fermi_level_per_eV_per_atom_of_its_element": {"V 3d": 0.89, "Ni 3d": 0.57}}, "ground_state": {"method": "r²SCAN", "program": "our DFT code", "energy_above_hull_meV_per_atom": 67, "magnetic_order": "antiferromagnetic"}, "notes_on_the_results": {"notes": ["Within 1.5 eV of the Fermi level the density of states, per eV and atom and averaged over about 0.1 eV, is highest (1.96) at the lower end of that range. Within 1.5 eV of the Fermi level it is lowest (0.65) at +0.15 eV."]}, "run_times": {"this_property": ["Our DFT code, r²SCAN single point with density of states (16 atoms, 7×7×7 k-mesh, 13×13×13 k-mesh for the density of states, spin-polarised): 50 s on 16 vCPUs (AMD EPYC)."]}}